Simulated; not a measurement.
{"formula": "CsFeO2", "space_group": "Fd-3m", "property": "surface energy and band edges", "of": {"face": "(3 3 1)", "termination": "half a plane of O, with Cs at 0.24 Å beneath it as cut"}, "method": {"name": "r²SCAN+U (U = 2.5 eV on Fe) on a slab", "program": "dft"}, "notes": ["The cut leaves half of one plane on each side, and a face that ends in a whole plane can have very different values.", "The cut breaks 26.4 Cs–O (3.54 Å) and 3.8 Fe–O (1.85 Å) bonds per nm², for the two new faces together.", "With a U, the d or f electrons at a face may have several states, and no other was sought.", "The slab is bare and stoichiometric. A learned potential (PET-OMat) chose its cut and starting positions, from which r²SCAN+U relaxed it, with its middle held.", "The remaining notes are on the crystal's structure and ground state.", "A real form can lie above another if it is made at high pressure or temperature. DFT can also misrank two forms, as r²SCAN puts rutile above anatase, and hcp Co above bcc.", "In our tests on oxides, the gap in r²SCAN with a U missed measured ones by 0.5 eV on average, and was about as often too wide as too narrow.", "r²SCAN+U can choose the wrong magnetic order, or give one to a crystal that really has none."], "structure": {"origin_choice": 2, "cell": {"a": 8.538}, "sites": [["Cs", "8a", 0.125, 0.125, 0.125], ["Fe", "8b", 0.375, 0.375, 0.375], ["O", "16d", 0.5, 0.5, 0.5]], "relaxed_in": "r²SCAN+U (U = 2.5 eV on Fe)", "starting_structure": "a calculated one from the Materials Project", "slab": {"atoms": 144, "thickness_A": 17.6, "surface_cell": {"a": 12.07, "b": 13.5, "gamma": 77.1}}}, "values": {"surface_energy_J_per_m2": null, "ionisation_energy_eV": null, "electron_affinity_eV": null}, "ground_state": {"method": "r²SCAN+U", "program": "dft", "energy_above_hull_meV_per_atom": 23, "magnetic_order": "antiferromagnetic"}, "notes_on_the_results": {"notes": ["The slab, or the cell that it's set against, may not have kept the crystal's state of spins and orbitals, since the slab has under a quarter of that cell's gap. More than 3.5 Å below the face, neighbouring atoms move 0.7 Å against each other as the slab relaxes, so it may no longer be a piece of this crystal. So its figures are unreliable, and none is given as a value.", "The remaining notes are on the crystal's structure and ground state.", "The crystal lies 23 meV per atom above another structure of this formula, one from the Materials Project in space group Pbca."], "on_the_method": {"known_error": "None applies, since it gives no value."}}, "run_times": {"this_property": ["The learned potential PET-OMat, first guess at the structure, which DFT may not use (8 atoms): 9 s on 4 vCPUs (Intel Xeon).", "The learned potential PET-OMat, screening and relaxations of candidate slabs, 4 runs (at most 96 atoms): from 3.3 min (1 face) to 7.5 min (8 faces) on 16 vCPUs (Intel Xeon), summing to 20 min.", "r²SCAN+U single point, 10 runs (spin-polarised): from 41 s (24 atoms, 16 k-points, cell with vacuum) to 33 min (72 atoms, 45 k-points, cell with vacuum) on 16 vCPUs (Intel Xeon), summing to 88 min.", "r²SCAN+U single point, 3 runs (8 atoms, spin-polarised): from 29 s (96 k-points) to 44 s (104 k-points) on 4 vCPUs (Intel Xeon), summing to 1.8 min.", "r²SCAN+U single point, 2 runs (25 k-points, spin-polarised, cell with vacuum): 14 min (96 atoms) and 34 min (144 atoms) on 32 vCPUs (Intel Xeon).", "r²SCAN+U relaxation in a fixed cell, 9 runs (spin-polarised, cell with vacuum): from 57 s (24 atoms, 9 k-points, 5 steps) to 29 min (96 atoms, 9 k-points, 8 steps) on 16 vCPUs (Intel Xeon), summing to 95 min.", "r²SCAN+U relaxation in a fixed cell (144 atoms, 9 k-points, spin-polarised, cell with vacuum, 9 steps): 23 min on 32 vCPUs (Intel Xeon).", "r²SCAN+U single point with band energies, 3 runs (spin-polarised, cell with vacuum): from 3.5 min (48 atoms, 12 k-points, bands at 16 k-points) to 18 min (72 atoms, 45 k-points, bands at 15 k-points) on 16 vCPUs (Intel Xeon), summing to 25 min.", "r²SCAN+U single point with band energies (144 atoms, 25 k-points, bands at 14 k-points, spin-polarised, cell with vacuum): 30 min on 32 vCPUs (Intel Xeon).", "r²SCAN+U single point with band energies, 2 runs (8 atoms, bands at 1 k-point, spin-polarised): 11 s (3×3×3 k-mesh) and 13 s (4×4×4 k-mesh) on 4 vCPUs (Intel Xeon).", "HSE06 single point with band energies (8 atoms, 3×3×3 k-mesh, bands at 3 k-points, spin-polarised): 51 s on 16 vCPUs (Intel Xeon).", "Together these used 115 vCPU-hours.", "These runs were for 4 cuts of its faces together."]}}